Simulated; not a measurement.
{"formula": "C28H10F10", "space_group": "P-1", "property": "refractive index and optical absorption", "method": {"name": "r²SCAN+rVV10 by independent particles, moved to HSE06's gap, without excitons, local fields, phonons or spin–orbit coupling", "program": "dft", "known_error": "In our tests on three crystals of molecules or rare-gas atoms the refractive index was 6 to 9% too high, partly because their relaxed cells are denser than the measured ones."}, "notes": ["Local fields, which are strong in a molecule or a molecular ion, would lower the index most along its bonds, and can halve the birefringence.", "The onsets rest on HSE06's gap, which is too narrow in such crystals, and leave out excitons, which lower a real edge and so take back much of that error, or reverse it. In our two tests, that gap lay 0.3 and 0.4 eV above the measured edge of absorption.", "Coordinates of k are in the reciprocal axes of the conventional cell.", "The remaining notes are on the crystal's structure and ground state.", "In a crystal of molecules, the gap in r²SCAN+rVV10 was typically 35 to 45% narrower than by G₀W₀ in our tests."], "values": {"refractive_index_at_long_wavelengths": 1.83, "electronic_permittivity": 3.46, "refractive_index_at_589_nm": 1.94, "refractive_index_at_589_nm_by_polarisation": {"at 27° from b": 1.47, "at 30° from a": 1.87, "at 14° from c": 2.47}, "birefringence_at_long_wavelengths": 0.794, "birefringence_at_589_nm": 1.009, "abbe_number": 9.3, "onset_of_direct_absorption_at_1_per_μm_eV": 3.23, "onset_above_band_gap_eV": 0.03, "onset_of_direct_absorption_at_10_per_μm_eV": 3.63, "direct_absorption_at_589_nm_per_μm": 0, "efficiency_of_an_ideal_solar_cell_0.5_μm_thick_by_direct_absorption_percent": 2.5}, "structure": {"cell": {"a": 5.948, "b": 7.314, "c": 12.441, "alpha": 85.68, "beta": 84.62, "gamma": 85.02}, "sites": [["C", "2i", 0.0226, 0.0127, 0.0451], ["C", "2i", 0.0221, 0.5129, 0.0453], ["C", "2i", 0.0598, 0.3722, 0.6676], ["C", "2i", 0.0564, 0.854, 0.6711], ["C", "2i", 0.0686, 0.0385, 0.1511], ["C", "2i", 0.0688, 0.5373, 0.1523], ["C", "2i", 0.0946, 0.8744, 0.7771], ["C", "2i", 0.1021, 0.388, 0.774], ["C", "2i", 0.1507, 0.0812, 0.3659], ["C", "2i", 0.1528, 0.5711, 0.3671], ["C", "2i", 0.2757, 0.9743, 0.191], ["C", "2i", 0.2837, 0.4829, 0.1875], ["C", "2i", 0.316, 0.9938, 0.2971], ["C", "2i", 0.324, 0.4995, 0.2942], ["H", "2i", 0.1932, 0.3157, 0.6113], ["H", "2i", 0.1847, 0.5836, 0.4505], ["H", "2i", 0.2666, 0.3434, 0.8016], ["H", "2i", 0.4162, 0.4271, 0.1305], ["H", "2i", 0.4896, 0.4551, 0.3208], ["F", "2i", 0.2163, 0.7724, 0.6045], ["F", "2i", 0.1914, 0.1038, 0.4671], ["F", "2i", 0.2931, 0.8088, 0.8114], ["F", "2i", 0.4375, 0.8917, 0.1264], ["F", "2i", 0.4877, 0.0716, 0.6657]], "relaxed_in": "r²SCAN+rVV10", "starting_structure": "a measured one from the Crystallography Open Database"}, "ground_state": {"method": "r²SCAN+rVV10", "program": "dft", "energy_above_hull_meV_per_atom": 416, "magnetic_order": "none"}, "notes_on_the_results": {"notes": ["Every transition is moved up by 0.58 eV, which makes the least direct gap 3.23 eV, as in HSE06. The band gap in HSE06 is 3.20 eV, and without phonons nothing is absorbed between the two.", "The transition across r²SCAN+rVV10's least direct gap, at the zone-boundary point k = (0, 0, 0.5), is weak: its Kane energy 2|p|²/m is 0.49 eV, as a mean over polarisations. The first transition at that point whose mean Kane energy is 1 eV or more lies 0.54 eV higher.", "Some polarisation reaches 1 per μm at 3.23 eV, and each has done so by 4.23 eV. But they don't all reach it at once until 4.77 eV.", "Up to 10 eV, the mean ε₂, smoothed by 0.1 eV, has 8 peaks, of which the lowest in energy and the most prominent are 12 at 3.8 eV, 1.9 at 4.9 eV, 5.7 at 6.0 eV and 2.4 at 7.6 eV.", "The mean indices, the absorption, its onsets and the efficiency are from n and k averaged over the three principal polarisations, whose permittivities are the eigenvalues of the complex tensor. The electronic permittivity is the mean of those eigenvalues in the static limit, and so needn't be the mean index squared.", "At photon energies where a polarisation has a negative ε₁ and an ε₂ under 0.05, it reflects light and hardly absorbs it, so its k counts as zero in the absorption, the onsets and the efficiency.", "The remaining notes are on the crystal's structure and ground state.", "Its volume ends 6% smaller than in the measured structure from which it began. The calculation leaves out thermal and zero-point expansion."]}, "run_times": {"this_property": ["HSE06 single point with band energies (48 atoms, 24 k-points, bands at 4 k-points): 33 s on 32 vCPUs (Intel Xeon).", "r²SCAN+rVV10 single point with independent-particle optics (48 atoms, 32 k-points, 220 bands, k·p interpolation between the k-points): 31 s on 16 vCPUs (AMD EPYC).", "r²SCAN+rVV10 single point with independent-particle optics (48 atoms, 32 k-points, 1 k-point for the optics, 70 empty bands): 18 s on 16 vCPUs (AMD EPYC).", "Together these used 31 vCPU-minutes."]}}